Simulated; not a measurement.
{"formula": "MnNi3", "space_group": "P6_3/mmc", "property": "magnetocrystalline anisotropy and orbital moments", "method": {"name": "r²SCAN with spin–orbit coupling, in the projected form, by second variation, summed by tetrahedra", "program": "dft", "known_error": "On 20 ferromagnetic metals in our tests, given their measured structures and orders, it had the measured easy direction for 16 and the anisotropy constant within a factor of two for 10, but another order can reverse its sign. r²SCAN has no unique form for spins that can tilt. On 60 random magnets with small cells, in the DFT code but with smearing, older PAW data and coarser k-meshes, the spin–orbit part in its multicollinear form, which we trust less, differed from the projected form's by a median of 21%, and had the other sign for 6. In the projected form, second variation came within 10% of self-consistent runs for 56 of the 58 of those that had both."}, "notes": ["The anisotropy field is 2K/M, the magnetic hardness is √(K/μ₀M²), and the bound on the energy product is for a coercivity as large as that field.", "The anisotropy is for 0 K, and includes the dipolar energy. We haven't tested the orbital moments against measurements.", "The remaining notes are on the crystal's structure and ground state.", "r²SCAN can give a metal moments that are too large, or that the real one lacks, and can choose the wrong order."], "values": {"anisotropy_constant_MJ_per_m3": 0.49, "anisotropy_energy_meV_per_magnetic_atom": 0.034, "easy_axis": "c", "direction_is_clear_of_the_k_point_error": true, "anisotropy_field_T": 0.81, "magnetic_hardness_parameter": 0.52, "bound_on_the_energy_product_kJ_per_m3": 451, "spin_magnetisation_T": 1.51, "orbital_moments_μB": {"spins along c": {"Mn": 0.014, "Ni": 0.042}, "spins along a": {"Mn": 0.013, "Ni": 0.039}}}, "measured": ["Measured on Ni3Mn (L1_2, Pm-3m): magnetic anisotropy constant 0.03 MJ/m³.", "Measured on Ni3Mn (Pm-3m): saturation magnetisation 1.13 T (aged for maximum atomic ordering, approximate value).", "Measured on MnNi3 (Cu3Au(L1_2) type, ordered, Pm-3m): saturation magnetisation 1.09 T (extrapolated to 0 K, highest reported value).", "Measured on Ni3Mn (Cu3Au type, ordered, Pm-3m): saturation magnetisation 1.11 T (annealed near 400 C, low temperature, approximate)."], "structure": {"cell": {"a": 5.036, "c": 4.093}, "sites": [["Mn", "2c", "1/3", "2/3", 0.25], ["Ni", "6h", 0.837, 0.674, 0.25]], "relaxed_in": "r²SCAN", "starting_structure": "a calculated one from the Alexandria database"}, "ground_state": {"method": "r²SCAN", "program": "dft", "energy_above_hull_meV_per_atom": 32, "magnetic_order": "ferromagnetic"}, "notes_on_the_results": {"notes": ["Spin–orbit coupling is added to the collinear state by second variation. In r²SCAN the spin moments within atomic spheres are Mn 3.60, Ni 0.80 μB. The magnetic atoms are taken to be those of Mn and Ni.", "The easy axis is c. Spins at right angles to it, along a, cost 0.0341 meV per magnetic atom more, so K = 0.49 MJ/m³, to within about 0.04 from the k-points and how they are summed.", "In meV per magnetic atom, the energy along a less that along c is made of +0.0351 from spin–orbit coupling in second variation with smearing, −0.0017 from removing the smearing and +0.0007 from the dipolar fields between the atoms (without a sample's shape). Half the change in each element's spin–orbit energy is Mn +0.0104, Ni +0.0232. That splits what two elements cause together equally between them, and would add up to the first part if second order were exact.", "Orbital moments are means over a site's atoms, projected on orthogonalised (Löwdin) atomic orbitals, in second variation, and positive where parallel to the atom's spin.", "The dipolar part is summed over the spin density of the run without spin–orbit coupling. It leaves out each atom's field on itself, taking an atom to be all the points that lie nearest to it.", "In its projected form, r²SCAN sees the spin density only along the direction that is being tested, so a tilt of the spins away from that direction has no exchange field.", "The finest k-mesh has 4,608 points. The directions' energies are summed on it by tetrahedra, which have no smearing but converge more slowly with the k-mesh. The density, the spin and orbital moments and the elements' shares have a Gaussian smearing of 0.1 eV. The PAW data and the cutoff, of 528 eV, are the defaults of the DFT code.", "The remaining notes are on the crystal's structure and ground state.", "The crystal lies 32 meV per atom above another structure of this formula, a measured one (COD 1523338) in space group Pm-3m."]}, "run_times": {"this_property": ["r²SCAN single point (8 atoms, 576 k-points, spin-polarised): 13 s on 4 vCPUs (Intel Xeon).", "NumPy and SciPy, dipolar sum over the spin density: 3 s on 4 vCPUs (Intel Xeon).", "r²SCAN single point with force-theorem magnetic anisotropy, continued from the converged state (8 atoms, 576 k-points, 4,608-point k-mesh for the non-self-consistent bands, spin-polarised): 2.2 min on 4 vCPUs (Intel Xeon).", "Together these used 10 vCPU-minutes."]}}